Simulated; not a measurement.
{"formula": "Rb2PdBr6", "space_group": "Fm-3m", "property": "spin–orbit splittings at the band edges", "method": {"name": "r²SCAN with spin–orbit coupling", "program": "dft", "known_error": "In our tests on 11 semiconductors with no atom heavier than tellurium, r²SCAN's split-off energies were typically 5% under the measured ones (in Carrier and Wei, arXiv:cond-mat/0403409), while its gaps are usually too narrow, and its spin splittings have had only one test against measurement (Sakano et al., arXiv:1205.3005)."}, "notes": ["The bands, and so the gap, were made self-consistent with spin–orbit coupling, with no atom moved.", "The crystal has an inversion, which with time reversal keeps every level twofold, so no band's spins are split."], "caution": "The crystal's structure or ground state is in some doubt; see the notes after the results.", "values": {"r²SCAN_gap_without_the_coupling_eV": 0.59, "r²SCAN_gap_with_the_coupling_eV": 0.52, "valence_top_at": "Γ", "conduction_bottom_at": "X", "valence_split_off_energy_eV": 0.28, "valence_spin_splitting_meV": 0, "valence_spin_splitting_coefficient_α_eV_Å": 0, "conduction_spin_splitting_meV": 0, "conduction_spin_splitting_coefficient_α_eV_Å": 0}, "structure": {"cell": {"a": 10.308}, "sites": [["Rb", "8c", 0.25, 0.25, 0.25], ["Pd", "4a", 0, 0, 0], ["Br", "24e", 0.241, 0, 0]], "relaxed_in": "r²SCAN+rVV10", "starting_structure": "a calculated one from the Materials Project"}, "ground_state": {"method": "r²SCAN+rVV10", "program": "dft", "energy_above_hull_meV_per_atom": 0, "magnetic_order": "none"}, "notes_on_the_results": {"notes": ["Without the coupling, the valence edge at Γ is a threefold level. With it, the edge there is fourfold, counting spins, and a twofold level lies 280 meV lower, which is the split-off energy.", "Without the coupling, the conduction edge isn't a threefold level that lies clear of the other bands, so it gets no split-off energy.", "The remaining notes are on the crystal's structure and ground state.", "In our tests on compounds of Rh, Ir, Pd, Pt or Au with oxygen or a halogen, so narrow a gap in r²SCAN+rVV10 was typically 45 to 65% narrower than HSE06's, which may itself be too wide."]}, "run_times": {"this_property": ["r²SCAN single point, 2 runs (9 atoms): 6 s (4×4×4 k-mesh) and 6 s (5×5×5 k-mesh) on 4 vCPUs (AMD EPYC).", "r²SCAN single point with band energies, 2 runs (9 atoms, 5×5×5 k-mesh): 7 s (bands at 6 k-points) and 11 s (bands at 33 k-points) on 4 vCPUs (AMD EPYC).", "r²SCAN+SOC single point with band energies (9 atoms, 4×4×4 k-mesh, with a search for the band edges over many further k-points): 8 s on 16 vCPUs (AMD EPYC).", "Together these used 4.1 vCPU-minutes."]}}